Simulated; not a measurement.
{"formula": "PmNpO4", "space_group": "P4/mbm", "property": "effective masses", "method": {"name": "r²SCAN without spin–orbit coupling or phonons, as the bare bands' conductivity masses, averaged over each edge's carriers at 300 K", "program": "Our DFT code and BoltzTraP2 26.3.1"}, "notes": ["A carrier's mass is the harmonic mean over directions.", "The distance to the next band is the least at one k-point, among the states within 0.1 eV of the edge.", "A density-of-states mass is that of one band with both spins which would hold as many carriers.", "Real 4f levels, which are left out, can lie within the gap, and then take the place of a band edge.", "The moments are held in their order, which a real crystal may have lost at 300 K. Another order, even of nearly the same energy, can halve or double a heavy mass.", "In reality an actinide's 5f bands are much changed by spin–orbit coupling and by correlation, which are left out, so the figures for any edge that is made of them are only a rough guide.", "The remaining notes are on the crystal's structure and ground state.", "Pm is calculated as trivalent, with its 4f electrons held in the core, so their moment and levels are left out. Its PAW file is pslibrary's, regenerated with an added f projector that was set by agreement with VASP.", "A partly filled 5f shell has several states in r²SCAN, and a calculation can end in one that is up to 0.1 eV per atom above the lowest, with another gap and another ranking of the magnetic orders.", "The ground state's moments on neptunium are the spins alone, without the orbital moments that spin–orbit coupling brings. The real moments on neptunium, and their order, may be quite different, or they may vanish.", "r²SCAN puts the filled 5f levels of neptunium too high and the empty ones too low, so the real gap may be much wider than r²SCAN's, as it was by 1.5 to 2 eV in our tests of three dioxides.", "With spin–orbit coupling a gap in r²SCAN is usually too narrow, so it needn't be nearer the real one than the gap without.", "The ground state's values with spin–orbit coupling are our DFT code's without it, plus the changes that VASP finds in r²SCAN, since our DFT code can't add it with our PAW files that hold 4f electrons in the core.", "r²SCAN can choose the wrong magnetic order, or give one to a crystal that really has none."], "caution": "Some of these results are doubtful; see the notes after them.", "structure": {"cell": {"a": 5.411, "c": 5.547}, "sites": [["Pm", "2a", 0, 0, 0], ["Np", "2c", 0, 0.5, 0.5], ["O", "8k", 0.2147, 0.7147, 0.2621]], "relaxed_in": "r²SCAN", "starting_structure": "a calculated one from the Open Quantum Materials Database"}, "values": {"electron_mass_mₑ": 4.0, "electron_masses_by_direction_mₑ": {"in the ab plane": 3.2, "along c": 8.1}, "electron_density_of_states_mass_mₑ": 2.1, "effective_density_of_conduction_states_at_300_K_per_cm3": 7.8e+19, "conduction_bottom_at": "Z", "distance_to_the_next_conduction_band_of_its_spin_eV": 0.2, "distance_to_the_conduction_bottom_of_the_other_spin_eV": 0.42, "hole_mass_mₑ": 4.0, "hole_masses_by_direction_mₑ": {"in the ab plane": 5.2, "along c": 2.7}, "hole_density_of_states_mass_mₑ": 4.1, "effective_density_of_valence_states_at_300_K_per_cm3": 2.1e+20, "valence_top_at": "A", "distance_to_the_next_valence_band_of_its_spin_eV": 0.0, "distance_to_the_valence_top_of_the_other_spin_eV": 1.64}, "ground_state": {"method": "r²SCAN", "program": "our DFT code", "energy_above_hull_meV_per_atom": 8, "magnetic_order_without_4f_moments": "ferromagnetic", "kind_of_order_is_decided_in_this_method": false}, "notes_on_the_results": {"notes": ["Two bands of one spin meet at the valence top, to within 5 meV.", "The gap of these bands, 0.84 eV, is well under HSE06's, 2.81, so their edges may be other states than the real ones, or have other shapes.", "The remaining notes are on the crystal's structure and ground state.", "The crystal lies 8 meV per atom above another structure of this formula, one from Alexandria in space group R-3m.", "The magnetic order is undecided, since the lowest states are too close to rank with confidence.", "The gap depends on the order: in r²SCAN and on the same k-points, another state, with opposed spins and no net moment, has a gap that is 0.18 eV wider.", "The ground state's band edges weren't searched for again with spin–orbit coupling, so its gap with that may be too wide."], "on_the_method": {"known_error": "We have no test on magnets or on bands as narrow as its electrons' and holes', whose masses depend strongly on the functional, and whose real carriers often hop as small polarons."}}, "run_times": {"this_property": ["Our DFT code, r²SCAN single point with band energies, 5 runs (12 atoms, 256 k-points, spin-polarised): from 23 s (bands at 45 k-points) to 47 s (bands at 320 k-points) on 16 vCPUs (Intel Xeon), summing to 3.1 min.", "BoltzTraP2, band interpolation and Boltzmann transport (12 atoms, 7 bands, 250 irreducible k-points): 6 s on 4 vCPUs (Intel Xeon).", "Together these used 51 vCPU-minutes."]}}